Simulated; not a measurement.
{"formula": "Y3RhIr2In3", "space_group": "P-62m", "property": "orbital make-up of the electronic states", "method": {"name": "r²SCAN, with Löwdin's projections of the states", "program": "our DFT code", "known_error": "In our tests on 61 crystals, our DFT code and VASP agreed within 0.05 eV on a centre and 1 point on a share nine times in ten, but another choice of orbitals often changes a share by 10 to 60% of itself, and typically moves a centre by 0.1 eV, or by 0.3 for an early metal's d and 0.7 for a metal's p."}, "notes": ["Our DFT code projects the states on free atoms' orbitals, made orthogonal by Löwdin's method, and our own script averages over energy, so counts and shares are approximate.", "A shell's centre is the mean energy of the middle 80% of its filled states, over all its element's atoms, and its marks are the means around their 10% and 90% points. Its count includes its share of the bonds, so a formally empty shell has one too.", "Energies are from the Fermi level, and states are counted down to −12 eV, or −17 for Y 4d, In 5s and In 5p. A shell may have gaps between its marks, so its centre is a mean and needn't be a level. Weight in a distant band can pull a mark far out, and the centre too.", "Densities of states are of both spins, and are converged to about 5%, except beside narrow peaks and in dips. Those at the Fermi level are averaged over about 0.1 eV, so beside a steep edge they take in its tail.", "The rest of the states lies in shells that aren't named, such as most elements' outer s, or in no orbital, as between the atoms. Most metals' empty p shells aren't projected on, so their neighbours' counts and shares take in part of that weight.", "The d shell of Y is wide enough to take in part of the neighbours' states, so its weight in the filled states and at the Fermi level can be too high.", "These states are calculated without spin–orbit coupling, which would split In 5p and Ir 5d."], "structure": {"cell": {"a": 7.492, "c": 3.913}, "sites": [["Y", "3f", 0.4094, 0, 0], ["Rh", "1a", 0, 0, 0], ["Ir", "2d", "1/3", "2/3", 0.5], ["In", "3g", 0.7457, 0, 0.5]], "relaxed_in": "r²SCAN", "starting_structure": "a calculated one from the Open Quantum Materials Database"}, "values": {"filled_shells": {"Y 4d": {"electrons_per_atom": 2.0, "centre_eV": -2.56, "lower_mark_eV": -5.5, "upper_mark_eV": -0.4}, "Rh 4d": {"electrons_per_atom": 8.5, "centre_eV": -2.25, "lower_mark_eV": -3.7, "upper_mark_eV": -1.2}, "Ir 5d": {"electrons_per_atom": 8.2, "centre_eV": -2.33, "lower_mark_eV": -3.4, "upper_mark_eV": -1.2}, "In 5s": {"electrons_per_atom": 1.1, "centre_eV": -6.09, "lower_mark_eV": -7.9, "upper_mark_eV": -2.1}, "In 5p": {"electrons_per_atom": 2.1, "centre_eV": -2.81, "lower_mark_eV": -5.7, "upper_mark_eV": -0.4}}, "states_at_the_fermi_level_per_eV_per_atom": 0.61, "mean_states_per_eV_per_atom_in_ranges_from_the_fermi_level": {"−1.5 to 0 eV": 0.58, "−0.3 to 0 eV": 0.6, "0 to 0.3 eV": 0.64, "0 to 1.5 eV": 0.5}, "shares_at_the_fermi_level_percent": {"Y 4d": 34, "In 5p": 30, "Ir 5d": 15, "Rh 4d": 9, "In 5s": 2, "the rest": 8}, "states_at_the_fermi_level_per_eV_per_atom_of_its_element": {"Y 4d": 0.63, "Rh 4d": 0.52, "Ir 5d": 0.42, "In 5s": 0.042, "In 5p": 0.55}}, "ground_state": {"method": "r²SCAN", "program": "our DFT code", "energy_above_hull_meV_per_atom": 0, "magnetic_order": "none"}, "notes_on_the_results": {"notes": ["Within 1.5 eV of the Fermi level the density of states, per eV and atom and averaged over about 0.1 eV, is highest (0.97) at −1.40 eV. Within 1.5 eV of the Fermi level it is lowest (0.24) at the upper end of that range."]}, "run_times": {"this_property": ["Our DFT code, r²SCAN single point with density of states (9 atoms, 324 k-points, 1,700-point k-mesh for the density of states): 32 s on 16 vCPUs (AMD EPYC)."]}}